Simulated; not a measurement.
{"formula": "Rb2LiNp3O12", "space_group": "R-3m", "property": "refractive index and optical absorption", "method": {"name": "r²SCAN with spin–orbit coupling, by independent particles, with the shift that would give HSE06's gap without the coupling, and without excitons, local fields or phonons", "program": "dft", "known_error": "In our tests it missed 15 measured gaps of compounds of Tl, Pb or Bi by 0.4 eV on average, mostly too low, and eight refractive indices were 4% too high."}, "notes": ["Each transition is smeared by 0.1 eV, which limits how well an onset is placed.", "The remaining notes are on the crystal's structure and ground state.", "Where empty 5f levels set the gap, that in r²SCAN can be far narrower than a hybrid functional's, and we haven't tested it against measurement.", "With spin–orbit coupling a gap in r²SCAN is usually too narrow, so it needn't be nearer the real one than the gap without."], "caution": "Some of these results are doubtful; see the notes after them.", "structure": {"cell": {"a": 7.872, "c": 17.176}, "sites": [["Rb", "6c", 0, 0, 0.376], ["Li", "3a", 0, 0, 0], ["Np", "9d", 0.5, 0, 0.5], ["O", "18h", 0.1302, 0.8698, 0.1936], ["O", "18h", 0.1279, 0.8721, 0.9341]], "relaxed_in": "r²SCAN", "starting_structure": "a calculated one from the Alexandria database"}, "values": {"refractive_index_at_long_wavelengths": 2.07, "electronic_permittivity": 4.29, "refractive_index_at_589_nm": 2.21, "refractive_index_at_589_nm_by_polarisation": {"across c": 2.3, "along c": 2.03}, "birefringence_at_long_wavelengths": 0.149, "birefringence_at_589_nm": 0.27, "abbe_number": null, "onset_of_direct_absorption_at_1_per_μm_eV": 2.59, "onset_above_band_gap_eV": 0.19, "onset_of_direct_absorption_at_10_per_μm_eV": 3.21, "direct_absorption_at_589_nm_per_μm": 0, "efficiency_of_an_ideal_solar_cell_0.5_μm_thick_by_direct_absorption_percent": 10.9}, "ground_state": {"method": "r²SCAN", "program": "dft", "energy_above_hull_meV_per_atom": 53, "magnetic_order": "none"}, "notes_on_the_results": {"notes": ["Every transition is moved up by 1.62 eV, which without the coupling would make the least direct gap 2.80 eV, as in HSE06. The coupling narrows r²SCAN's least direct gap by 0.40 eV, to 0.79 eV, which the shift makes 2.41 eV. It narrows r²SCAN's band gap by 0.40 eV, and the same change turns the 2.80 eV in HSE06 into 2.40 eV.", "Some polarisation reaches 1 per μm at 2.57 eV, and at 2.91 eV all of them do, a spread of 0.35 eV. By axis, it is first reached at 2.57 eV across c and 2.91 eV along c.", "Up to 9 eV, the mean ε₂, smoothed by 0.1 eV, has peaks of 3.0 at 3.5 eV, 3.9 at 4.6 eV, 2.9 at 5.7 eV and 3.1 at 7.2 eV.", "The mean index rises by 0.1838 from 656 to 486 nm, for an Abbe number of 6.6, which doesn't count, since the crystal absorbs at or near those wavelengths.", "Sunlight (AM1.5G) offers 7.5 mA/cm² above the band gap of 2.40 eV, of which a film 500 nm thick on a mirror, with no reflection at its front, absorbs 5.6. With only the radiative loss of a perfect absorber with that gap, a film's efficiency would be 10.9%. That is as uncertain as the absorption near the edge.", "Without the coupling, by the same functional and shift, absorption would reach 1 per μm at 3.17 eV, which is 0.37 eV above its band gap of 2.80 eV; the spread between polarisations would be 0.41 eV; the index at 589 nm would be 2.18; the Abbe number would be 10.5; a film's efficiency would be 3.7%.", "With an empty 5f shell, the real absorption can begin far under HSE06's gap. UO₃'s begins about 1 eV under it (Wei et al., Chem. Sci. 16, 6744, 2025), and uranyl salts absorb from 2.5 eV (Skrodzki et al., Sci. Rep. 8, 11629, 2018), though our HSE06 gives UO₂F₂ a gap of 5.0 eV. The shift exceeds the unshifted direct gap with the coupling, so the strength of the absorption near the edge is uncertain. r²SCAN misplaces the f levels of Np, so the transitions from or to them are unreliable."]}, "run_times": {"this_property": ["r²SCAN single point (18 atoms, 50 k-points): 19 s on 4 vCPUs (Intel Xeon).", "HSE06 single point (18 atoms, 4×4×4 k-mesh): 1.7 min on 16 vCPUs (Intel Xeon).", "r²SCAN+SOC single point with band energies (18 atoms, 50 k-points, with a search for the band edges over many further k-points): 2.8 min on 16 vCPUs (Intel Xeon).", "r²SCAN+SOC single point with independent-particle optics (18 atoms, 98 k-points, 2,646-point k-mesh for the optics, 196 empty bands): 47 min on 32 vCPUs (Intel Xeon).", "r²SCAN single point with independent-particle optics (18 atoms, 98 k-points, 2,646-point k-mesh for the optics, 98 empty bands): 3.0 min on 16 vCPUs (Intel Xeon).", "r²SCAN single point with independent-particle optics (18 atoms, 4×4×4 k-mesh, 98 empty bands, k·p interpolation between the k-points): 9.7 min on 4 vCPUs (Intel Xeon).", "Together these used 28 vCPU-hours."]}}